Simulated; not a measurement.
{"formula": "FrMnInF6", "space_group": "Imma", "property": "magnetic ground state among collinear orders", "method": {"name": "r²SCAN+U (U = 1.7 eV on Mn)", "program": "dft", "known_error": "On oxides and halides with a U in our tests, it told rightly whether a magnet has a net moment or is an antiferromagnet in 158 of 184, missed measured ordered moments by 0.3 μB on average, and gave an order to 10 of 11 that really have none."}, "notes": ["The moments are spins alone, and a site's is that within a sphere whose radius is about 0.4 of its atom's shortest bond.", "The values with spin–orbit coupling rest on a further run, with no atom moved and the spins started along c. All the others leave it out.", "Nearly all the compounds of Fr from which the hull is built are copies of like elements' compounds, so a missing competing phase is likelier than usual.", "In our tests on five chlorides and bromides, the gap in r²SCAN with a U was up to 1.5 eV too narrow. We have tested no fluoride, whose gap may be several eV too narrow."], "caution": "Some of these results are doubtful; see the notes after them.", "structure": {"cell": {"a": 7.654, "b": 7.866, "c": 11.031}, "sites": [["Fr", "4e", 0, 0.25, 0.6048], ["Mn", "4c", 0.25, 0.25, 0.25], ["In", "4a", 0, 0, 0], ["F", "4e", 0, 0.25, 0.3186], ["F", "4e", 0, 0.25, 0.9303], ["F", "16j", 0.1963, 0.0539, 0.1216]], "relaxed_in": "r²SCAN+U (U = 1.7 eV on Mn)", "starting_structure": "a guess, made by putting other elements into another crystal's structure, with its cell estimated from like compounds, by learned potentials and a fit to DFT's volumes"}, "values": {"magnetic_order": "antiferromagnetic", "kind_of_order_is_decided_in_this_method": true, "net_moment_μB_per_formula_unit": 0.0, "site_moments_μB": {"Mn": [4.2, -4.2]}, "with_spin_orbit": {"sizes_of_spin_moments_μB": {"Mn": 4.2}}, "without_it_on_the_same_k_points": {"sizes_of_spin_moments_μB": {"Mn": 4.2}}, "list_of_orders": [{"order": "the ground state's order (spins opposed in all of the Mn–Mn pairs at 3.83 Å and all at 6.77 Å)", "energy_meV_per_magnetic_atom": -9.2}, {"order": "spins opposed in all of the Mn–Mn pairs at 3.83 Å and half at 6.77 Å", "energy_meV_per_magnetic_atom": -8.9}, {"order": "spins opposed in all of the Mn–Mn pairs at 3.83 Å and none at 6.77 Å", "energy_meV_per_magnetic_atom": -8.6}, {"order": "spins opposed in half of the Mn–Mn pairs at 3.83 Å and half at 6.77 Å", "energy_meV_per_magnetic_atom": -4.7}, {"order": "parallel spins", "energy_meV_per_magnetic_atom": 0}]}, "ground_state": {"method": "r²SCAN+U", "program": "dft", "energy_above_hull_meV_per_atom": 0}, "notes_on_the_results": {"notes": ["By their coarse meshes of k-points, the list's energies can be several meV off.", "Spins are opposed in all of the Mn–Mn pairs at 3.83 Å. The spins form alternating (101) layers, 3.1 Å apart.", "This is the lowest state found from seven collinear starts. The list's distances and energies, per Mn, are from rougher runs with fewer k-points, on the structure relaxed from parallel spins. With the full k-points, and relaxed only where that promised a gain, this state lies 9.2 meV per Mn below parallel spins. Relaxing this order promised next to no gain, so its structure is the one to which the parallel start relaxed. The list leaves out further states, from −0.6 up."]}}